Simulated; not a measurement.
{"formula": "TlNpBr5", "space_group": "C2/c", "property": "magnetic ground state among collinear orders", "method": {"name": "r²SCAN+U (U = 1 eV on Np)", "program": "dft", "known_error": "Our tests don't give its error for the magnetic order of a compound of Np or Pu, and it can choose the wrong order, or give one to a crystal that really has none."}, "notes": ["The moments are spins alone, and a site's is that within a sphere whose radius is about 0.4 of its atom's shortest bond.", "A label such as Br2 counts that element's sites, in the structure's order.", "The values with spin–orbit coupling rest on a further run, with no atom moved and the spins started along c. All the others leave it out. A small change in an actinide's spin doesn't show that the coupling matters little.", "The moments on neptunium are the spins alone, without the orbital moment, which opposes the spin and is usually as large or larger. The real moments on neptunium, and their order, may be quite different, or they may vanish."], "caution": "Some of these results are doubtful; see the notes after them.", "structure": {"cell": {"a": 12.548, "b": 8.569, "c": 11.223, "beta": 113.8}, "sites": [["Tl", "4e", 0, 0.4751, 0.25], ["Np", "4a", 0, 0, 0], ["Br", "4e", 0, 0.0746, 0.25], ["Br", "8f", 0.0901, 0.2938, 1.0069], ["Br", "8f", 0.2166, 0.1209, 0.6228]], "relaxed_in": "r²SCAN+U (U = 1 eV on Np)", "starting_structure": "a calculated one from the Alexandria database"}, "values": {"magnetic_order": "ferromagnetic", "kind_of_order_is_decided_in_this_method": false, "net_moment_μB_per_formula_unit": 3.0, "magnetisation_T": 0.13, "site_moments_μB": {"Np": 2.98, "Br2": -0.04, "Br3": -0.05}, "with_spin_orbit": {"sizes_of_spin_moments_μB": {"Np": 2.82}, "net_spin_moment_μB_per_formula_unit": 2.87}, "without_it_on_the_same_k_points": {"sizes_of_spin_moments_μB": {"Np": 2.98}, "net_spin_moment_μB_per_formula_unit": 3.0}, "list_of_orders": [{"order": "spins opposed in all of the Np–Np pairs at 5.61 Å and all at 7.60 Å", "energy_meV_per_magnetic_atom": -0.3}, {"order": "spins opposed in all of the Np–Np pairs at 5.61 Å and none at 7.60 Å", "energy_meV_per_magnetic_atom": -0.1}, {"order": "spins opposed in half of the Np–Np pairs at 5.61 Å and all at 7.60 Å", "energy_meV_per_magnetic_atom": 0.0}, {"order": "parallel spins", "energy_meV_per_magnetic_atom": 0}]}, "ground_state": {"method": "r²SCAN+U", "program": "dft", "energy_above_hull_meV_per_atom": 44}, "notes_on_the_results": {"notes": ["By their coarse meshes of k-points, the list's energies can be several meV off.", "The lowest orders that were compared lie within 1 meV per magnetic atom of each other, so in this method the crystal would order only below about 10 K, if at all, unless other pairs of spins couple more strongly.", "The magnetic order is undecided, since the lowest states are too close to rank with confidence. One of them has opposed spins and no net moment, and the values are for another. The pairs that Br bridges at over 140° are Np–Br–Np at 5.61 Å (154°).", "No state is clearly lower than this one, of those found from eight collinear starts. The list's distances and energies, per Np, are from rougher runs with fewer k-points, on the structure relaxed from parallel spins. With the full k-points, and relaxed only where that promised a gain, the best other state lies 0.3 meV per Np lower. That is so slight that parallel spins are shown by convention. The gap depends on the order: in r²SCAN+U and on the same k-points, another state, with opposed spins and no net moment, has a gap that is 0.19 eV wider. The list leaves out further states, from +0.1 up.", "The electrons with a U may settle in several states, and this is the lowest that a search found in this cell."]}}